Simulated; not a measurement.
{"formula": "Tb4Fe3B6", "space_group": "C2/m", "property": "surface energy and work function", "of": {"face": "(0 0 1)", "terminations": ["Fe, with 2 Tb at 1.68 Å beneath it as cut", "2 Tb, with Fe at 0.74 Å beneath it as cut"]}, "method": {"name": "r²SCAN on a slab", "program": "our DFT code", "known_error": "In our r²SCAN tests on four faces of Fe and Ni, work functions were 0.25 to 1.0 eV too low, and Fe's mean surface energy matched measurement; other magnets' are untested."}, "notes": ["The slab was started in the crystal's magnetic order, and no other was tried at the face.", "The surface stress is rough: in our test on one face of a metal, it went from 0.8 to 1.9 N/m with the mesh and the thickness.", "The moments are sizes, for each element's outermost atoms, however deep those lie. Each is within a sphere whose radius is about 0.4 of its atom's shortest bond, so a change in that bond at the face changes the value by that alone.", "The cut breaks 12.1 Tb–Fe (3.05 to 3.31 Å), 8.1 Tb–Tb (3.54 Å) and 4.0 Fe–Fe (2.48 Å) bonds per nm², for the two new faces together.", "The slab's two sides differ, so its energy and stress are their means, and any pair of numbers is in the order of the terminations.", "The slab is bare and stoichiometric. A learned potential (PET-OMat) chose its cut and starting positions, from which r²SCAN relaxed it, with its middle held. A reconstruction may have been missed, and no other thickness was tried.", "The remaining notes are on the crystal's structure and ground state.", "Tb is calculated as trivalent, with its 4f electrons held in the core, so their moment and levels are left out. Its PAW file is pslibrary's, regenerated with an added f projector that was set by agreement with VASP.", "r²SCAN puts the magnetic metals Cr, Fe and Co too low in energy beside many of their compounds, so one that has been made can seem unstable, most of all where that element is among its competing phases.", "r²SCAN can give a metal moments that are too large, or that the real one lacks, and can choose the wrong order."], "values": {"mean_surface_energy_J_per_m2": 1.1, "work_function_eV": [3.44, 3.41], "mean_tensile_surface_stress_averaged_over_directions_N_per_m": 0.7, "outer_atoms_move_out_from_slab_middle_A": [{"Fe": -0.26}, {"Tb": -0.04}], "moment_within_spheres_of_topmost_atoms_μB": [{"Fe": 2.98}, {"Fe": 1.93}], "their_moment_within_spheres_in_the_crystal_μB": [{"Fe": 3.01}, {"Fe": 1.85}]}, "structure": {"cell": {"a": 9.282, "b": 5.335, "c": 7.558, "beta": 105.34}, "sites": [["Tb", "4i", 0.2253, 0, 0.77], ["Tb", "4i", 0.4433, 0, 0.2313], ["Fe", "2a", 0, 0, 0], ["Fe", "4i", 0.1277, 0, 0.3322], ["B", "4h", 0, 0.1678, 0.5], ["B", "8j", 0.1668, 0.3339, 0.5012]], "relaxed_in": "r²SCAN", "starting_structure": "a calculated one from the Materials Project", "slab": {"atoms": 52, "thickness_A": 14.6, "surface_cell": {"a": 5.34, "b": 9.28, "gamma": 90.0}}}, "ground_state": {"method": "r²SCAN", "program": "our DFT code", "energy_above_hull_meV_per_atom": 70, "magnetic_order_without_4f_moments": "antiferromagnetic"}, "notes_on_the_results": {"notes": ["Another cut of this face gives 1.08 J/m².", "The remaining notes are on the crystal's structure and ground state.", "The crystal's relaxation began in space group R-3m with 13 atoms in the primitive cell, and didn't keep that symmetry."]}, "run_times": {"this_property": ["The learned potential PET-OMat, first guess at the structure, which DFT may not use (26 atoms): 10 s on 4 vCPUs (AMD EPYC).", "The learned potential PET-OMat, screening and relaxations of candidate slabs, 4 runs: from 73 s (at most 96 atoms, 1 face) to 2.9 min (at most 165 atoms, 7 faces) on 16 vCPUs, summing to 8.7 min.", "Our DFT code, r²SCAN relaxation in a fixed cell, 6 runs (spin-polarised, cell with vacuum): from 2.3 min (52 atoms, 28 k-points, 5 steps) to 41 min (78 atoms, 20 k-points, 14 steps) on 16 vCPUs, summing to 97 min.", "Our DFT code, r²SCAN single point, 9 runs (spin-polarised): from 3.3 min (26 atoms, 594 k-points) to 56 min (78 atoms, 44 k-points, cell with vacuum) on 16 vCPUs, summing to 2.4 h.", "Together these used 67 vCPU-hours.", "These runs were for 6 cuts of its faces together."]}}